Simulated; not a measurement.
{"formula": "Ba5Sr4Ca3", "space_group": "P-1", "property": "plasma frequency and Fermi velocity", "method": {"name": "r²SCAN", "program": "The DFT code and BoltzTraP2 26.3.1", "known_error": "In our tests on 28 metals, its plasma frequencies missed the measured ones by 13% in the median and were mostly too high, most of all in the magnets Fe and FeSn, at 1.7 and 2.6 times the measured."}, "notes": ["BoltzTraP2 interpolated the bands from 3796 irreducible k-points. The sums over the Fermi surface are at 300 K, without spin–orbit coupling. The plasma frequency is Drude's, unscreened. All electrons are taken to have one mean free path λ, which isn't calculated. Correlations that make electrons heavier are left out.", "These are the figures of the magnetic order that is given, and can change much with that order."], "caution": "The crystal's structure or ground state is in some doubt; see the notes after the results.", "structure": {"cell": {"a": 8.088, "b": 8.44, "c": 10.739, "alpha": 103.56, "beta": 97.22, "gamma": 100.83}, "sites": [["Ba", "1a", 0, 0, 0], ["Ba", "2i", 0.3094, 0.5064, 0.3416], ["Ba", "2i", 0.4868, 0.7476, 0.9974], ["Sr", "2i", 0.1582, 0.278, 0.671], ["Sr", "2i", 0.3279, 1.0118, 0.3458], ["Ca", "1c", 0, 0.5, 0], ["Ca", "2i", 0.1734, 0.7871, 0.6684]], "relaxed_in": "r²SCAN", "starting_structure": "a calculated one from the Alexandria database"}, "values": {"plasma_frequency_eV": 1.49, "rms_fermi_velocity_1e5_m_per_s": 2.74, "resistivity_times_mean_free_path_1e-16_ohm_m2": 66.6, "lowest_plasma_frequency_eV": 1.33, "highest_plasma_frequency_eV": 1.68, "resistivity_times_mean_free_path_along_best_axis_1e-16_ohm_m2": 52.8, "resistivity_times_mean_free_path_along_worst_axis_1e-16_ohm_m2": 80.8}, "ground_state": {"method": "r²SCAN", "program": "dft", "energy_above_hull_meV_per_atom": 20, "magnetic_order": "ferromagnetic", "kind_of_order_is_decided_in_this_method": false}, "notes_on_the_results": {"notes": ["The plasma frequency is 1.68 eV at 13° from [01−1], 1.43 at 26° from [110] and 1.33 at 19° from [1−1−1], with a root mean square of 1.49.", "The resistivity times λ is 52.8 × 10⁻¹⁶ Ω m² at 19° from c, 72.8 at 27° from [110] and 80.8 at 22° from [1−1−1], with a harmonic mean of 66.6.", "The mean plasma frequency is 1.09 eV for the majority spin and 1.01 eV for the minority spin, which add in squares. In these sums the two spins have 0.30 and 0.34 states per eV and atom, with root-mean-square velocities of 2.95 and 2.54 × 10⁵ m/s. With one relaxation time, the current's spin polarisation is 8%, in favour of the majority spin.", "The remaining notes are on the crystal's structure and ground state.", "Another structure of this formula, one from Alexandria in space group P-1 too, with much the same sites, lies 14 meV per atom below the crystal.", "The magnetic order is undecided, since a rougher run with opposed spins, which are slight within the atomic spheres, ended near or below parallel spins and wasn't followed up. DFT often gives a metal weak moments that the real one lacks, so this one's may not be real."]}, "run_times": {"this_property": ["r²SCAN single point with band energies, 13 runs (12 atoms, 144 k-points, spin-polarised): from 5.0 min (bands at 62 k-points) to 8.6 min (bands at 949 k-points) on 16 vCPUs, summing to 90 min.", "BoltzTraP2, band interpolation and Boltzmann transport, 4 runs (12 atoms, 20 bands): from 4 s (62 irreducible k-points) to 9 s (1,321 irreducible k-points) on 4 vCPUs (AMD EPYC), summing to 21 s.", "BoltzTraP2, band interpolation and Boltzmann transport (12 atoms, 20 bands, 3,796 irreducible k-points): 38 s on 32 vCPUs (AMD EPYC).", "Together these used 24 vCPU-hours."]}}